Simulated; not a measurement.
{"material": "amorphous SiO₂/largely crystalline HfO₂ with an oxide layer of 50% Gd and 50% Ho", "family": "dipole layers between amorphous silica and largely crystalline hafnia", "design": {"dopant": "Ho", "codopant": "Gd", "share": 50}, "added_cations_1e14_per_cm2": {"Gd": 3.63, "Ho": 3.63}, "method": "Learned potentials made this structure. NEP89 quenched the two films, and PET-MAD relaxed them, and then, with every mass set to 25 u, melted the middle of the stack at 5000 K, held it at 3200 K for 4.5 ps, cooled it to 1400 K in 9 ps and then to 100 K, and relaxed it. r²SCAN in VASP at 420 eV (PAW, Γ point, dipole correction) then relaxed it for up to 12 steps, towards 0.12 eV/Å. Atoms tagged 0 stayed where the potentials put them, and those tagged 2 moved as one body. A threshold shift is the vacuum step of a blank, which is the same stack with a layer of HfO₂, less this stack's. The learned potential is poor for open 4f shells, so it melted Y in place of Gd, and only the DFT relaxation tells the two apart. There Gd is trivalent, with its 4f electrons held in the core, so their levels are left out of the gap. The learned potential is poor for open 4f shells, so it melted Y in place of Ho, and only the DFT relaxation tells the two apart. There Ho is trivalent, with its 4f electrons held in the core, so their levels are left out of the gap. Our DFT code has no PAW file of Eu, Gd or Yb with 4f in the core, so VASP calculated these cells. The undoped ones are our DFT code's.", "check_against_measurements": "This method missed its check: for six elements, differences between mean shifts were 0.32 V off, where 0.25 was allowed and predicting no change gives 0.44. That supports a large change's direction, and not its size. The other quantities are unchecked. Measured with Gd alone, in other stacks: about −0.35 V from a cap of unknown dose, though +0.11 V without the gate's silicon overlayer (Caraveo-Frescas et al., Applied Physics Letters, 2012). No measured shift was compared for Ho.", "limits": "There is no silicon channel, gate metal or fixed charge, and the layer was put at the interface by hand. The potentials have no explicit long-range electrostatics. PET-MAD's energies favour large dipoles more than r²SCAN's do, so it probably exaggerates differences between layers. The slab's free faces can set its gap. The melt's height is fixed by an assumed volume for each oxide, which the added thickness mostly repeats.", "note": "This is one small glass. Its step scatters from glass to glass by 0.6 to 1.2 V, depending on the layer, so only the mean of many is a prediction. A state's shares are of its weight inside VASP's PAW spheres, and another division would give other shares.", "caution": "Some of these results are doubtful; see the notes after them.", "zero_of_the_shifts": "The blank only adds HfO₂ to HfO₂, which should shift nothing, yet its vacuum step lies 0.26 ± 0.05 V from that of the stack with no layer, for an unknown cause. So the zero of these shifts is unsure by about that much, and those from the blank were mostly more negative than the measured ones.", "threshold_shift_of_all_cells_V": {"mean": -0.358, "standard_error": 0.07, "cells": 127, "mean_from_the_stack_with_no_layer": -0.099}, "r2SCAN": {"vacuum_step_hafnia_less_silica_eV": -0.005, "slab_gap_eV": 3.848, "highest_filled_state_shares": {"O": 0.94, "Si": 0.0, "Hf": 0.05, "Ho": 0.0, "Gd": 0.0}, "lowest_empty_state_shares": {"O": 0.42, "Si": 0.21, "Hf": 0.07, "Ho": 0.05, "Gd": 0.27}, "threshold_shift_V": -1.617, "largest_force_left_eV_per_angstrom": 0.18, "dopants": {"Gd": {"effective_coordination_number": 5.01, "oxygen_bond_angstrom": 2.27, "share_of_its_oxygens_on_Si": 0.47, "share_of_its_oxygens_on_Hf": 0.68}, "Ho": {"effective_coordination_number": 5.89, "oxygen_bond_angstrom": 2.308, "share_of_its_oxygens_on_Si": 0.05, "share_of_its_oxygens_on_Hf": 0.85}}, "Si_O_Si_bridges": 44, "oxygens_on_one_Si": 8, "O_O_bonds": 0}, "structure_from_the_learned_potentials": {"cell_angstrom": [10.5, 10.5, 29.0], "elements": "O Si O Si O O O Si Si Si Si O O O O O O O Si O O O O O O O O Si Si O O O Si Si Si Si O O O O O Si O Si Si O O Si O O O Si Si Si O O Si O O O O O O O O O O Si Si O O Si O O O O Hf O Hf O Hf O O O O O O O Hf O O O O Hf O Hf Hf Hf Hf Hf O O O O O O O O Hf Hf O O O O O O O O Hf Hf O O Hf O Hf O O Hf O Hf O Hf O O Hf O Hf O Hf Hf O Hf O O O O O O O O O Ho O O O Ho O Ho O Gd Gd Gd Ho Gd", "tags": "11100011011101111000110011011101001011001111000111100000000100000100000112211211111112122112122122112222121111211122211212222222211211212212112211111111111111111111", "positions_angstrom": [[8.362, 5.007, 12.023], [3.49, 1.883, 12.15], [6.627, 2.478, 10.047], [8.991, 2.382, 6.357], [5.299, 9.043, 7.256], [9.316, 6.219, 5.271], [3.008, 0.818, 13.23], [9.397, 1.442, 11.286], [4.609, 7.704, 7.839], [1.345, 3.667, 11.241], [6.515, 2.512, 11.667], [1.704, 10.223, 10.196], [9.418, 9.768, 7.618], [10.003, 0.038, 11.815], [6.891, 5.519, 9.502], [4.78, 7.686, 13.778], [4.257, 5.161, 9.668], [3.86, 3.095, 8.144], [1.38, 1.75, 6.716], [6.755, 5.609, 5.263], [2.551, 3.251, 12.307], [4.928, 7.58, 9.44], [10.026, 8.776, 5.27], [5.055, 3.831, 6.004], [6.234, 3.886, 12.465], [8.818, 1.128, 9.818], [8.08, 2.36, 7.711], [5.498, 6.15, 10.036], [9.715, 5.749, 11.499], [9.686, 7.167, 12.177], [10.437, 7.407, 7.468], [7.972, 1.793, 12.194], [5.292, 5.45, 5.937], [2.692, 6.386, 6.288], [2.601, 0.788, 9.399], [8.342, 5.941, 8.897], [5.859, 6.302, 11.623], [9.585, 5.604, 9.859], [0.071, 2.704, 6.629], [8.96, 0.892, 5.652], [1.939, 4.06, 9.764], [0.568, 9.48, 11.084], [0.586, 4.947, 11.889], [3.98, 6.551, 14.696], [9.948, 10.167, 6.12], [8.339, 5.241, 7.456], [8.464, 3.611, 5.438], [7.51, 1.564, 8.98], [5.007, 6.692, 16.03], [1.251, 8.827, 12.399], [5.193, 1.709, 12.242], [4.161, 2.634, 6.622], [5.199, 0.071, 7.771], [8.218, 5.172, 5.837], [0.951, 0.298, 6.118], [2.693, 2.35, 5.95], [10.4, 7.28, 5.838], [2.547, 5.174, 7.381], [3.906, 0.121, 8.749], [10.299, 8.645, 9.908], [8.208, 7.57, 8.737], [5.4, 6.366, 7.304], [3.919, 6.022, 5.254], [6.625, 0.3, 8.478], [1.715, 1.569, 8.279], [3.223, 1.695, 10.566], [4.995, 1.237, 6.645], [9.597, 8.398, 8.468], [3.162, 4.442, 8.709], [3.12, 7.67, 7.182], [1.366, 6.71, 5.436], [6.876, 5.394, 12.533], [5.704, 3.002, 19.998], [1.757, 9.783, 23.742], [1.758, 6.285, 23.746], [5.409, 4.536, 17.771], [4.01, 2.97, 18.443], [1.755, 2.782, 23.743], [9.373, 6.136, 17.112], [5.765, 6.237, 19.96], [6.763, 1.247, 19.395], [8.003, 2.913, 18.931], [3.053, 8.172, 18.066], [0.251, 4.752, 17.792], [0.536, 6.25, 20.128], [4.162, 4.535, 21.733], [6.064, 9.86, 20.059], [9.411, 4.54, 21.732], [2.907, 8.034, 23.318], [5.83, 9.77, 15.535], [0.576, 9.718, 20.102], [9.415, 8.033, 21.733], [3.914, 4.96, 14.506], [2.904, 1.033, 23.315], [6.682, 1.036, 21.929], [4.164, 6.461, 18.076], [0.321, 9.783, 22.213], [5.572, 6.284, 22.217], [6.82, 8.006, 19.592], [10.159, 8.002, 19.723], [9.408, 1.039, 21.73], [1.437, 4.535, 21.928], [9.448, 9.787, 23.681], [9.446, 2.787, 23.683], [0.052, 6.415, 15.491], [9.45, 6.285, 23.688], [8.3, 6.375, 19.065], [2.604, 6.068, 16.817], [6.565, 8.002, 15.014], [1.276, 4.438, 19.541], [6.686, 4.536, 21.927], [2.554, 2.652, 19.715], [0.2, 2.77, 20.059], [7.901, 4.77, 16.94], [4.158, 1.034, 21.733], [7.009, 6.284, 23.746], [4.199, 9.786, 23.69], [8.539, 8.957, 19.041], [9.19, 9.739, 17.105], [8.153, 1.035, 23.314], [7.74, 8.939, 13.755], [4.199, 6.282, 23.686], [8.158, 8.034, 23.317], [1.442, 8.034, 21.927], [2.904, 4.532, 23.317], [7.005, 2.787, 23.744], [6.689, 8.033, 21.929], [5.568, 2.786, 22.216], [7.008, 9.783, 23.743], [1.219, 1.067, 19.477], [2.594, 0.591, 18.102], [5.57, 9.784, 22.218], [10.488, 0.798, 17.808], [7.791, 0.562, 17.832], [0.319, 2.785, 22.214], [2.483, 7.245, 14.6], [8.156, 4.535, 23.316], [1.433, 1.034, 21.926], [1.763, 7.936, 16.48], [0.321, 6.286, 22.217], [8.279, 7.896, 16.243], [6.999, 4.617, 19.086], [4.164, 8.04, 21.736], [4.195, 2.784, 23.685], [3.012, 2.96, 16.683], [0.377, 9.335, 15.699], [6.888, 5.923, 14.073], [0.117, 2.524, 11.216], [5.228, 1.344, 18.118], [5.682, 8.041, 18.034], [0.316, 2.761, 15.686], [1.68, 4.467, 15.664], [0.072, 7.86, 17.779], [2.936, 9.613, 15.751], [8.876, 0.455, 15.532], [1.558, 1.01, 16.167], [3.168, 4.97, 19.054], [4.44, 9.866, 17.433], [7.031, 2.554, 15.381], [3.1, 9.185, 13.581], [6.004, 4.392, 15.566], [7.164, 0.64, 14.38], [8.849, 2.459, 16.82], [9.837, 8.169, 14.014]]}, "structure_after_r2SCAN": {"cell_angstrom": [10.5, 10.5, 29.0], "elements": "O Si O Si O O O Si Si Si Si O O O O O O O Si O O O O O O O O Si Si O O O Si Si Si Si O O O O O Si O Si Si O O Si O O O Si Si Si O O Si O O O O O O O O O O Si Si O O Si O O O O Hf O Hf O Hf O O O O O O O Hf O O O O Hf O Hf Hf Hf Hf Hf O O O O O O O O Hf Hf O O O O O O O O Hf Hf O O Hf O Hf O O Hf O Hf O Hf O O Hf O Hf O Hf Hf O Hf O O O O O O O O O Ho O O O Ho O Ho O Gd Gd Gd Ho Gd", "tags": "11100011011101111000110011011101001011001111000111100000000100000100000112211211111112122112122122112222121111211122211212222222211211212212112211111111111111111111", "positions_angstrom": [[8.385, 4.994, 12.025], [3.456, 1.935, 12.152], [6.589, 2.484, 10.004], [8.991, 2.382, 6.357], [5.299, 9.043, 7.256], [9.316, 6.219, 5.271], [2.95, 0.924, 13.273], [9.37, 1.473, 11.274], [4.609, 7.704, 7.839], [1.293, 3.71, 11.205], [6.492, 2.548, 11.625], [1.695, 10.286, 10.193], [9.418, 9.768, 7.618], [9.969, 0.055, 11.786], [6.881, 5.499, 9.454], [4.661, 7.555, 13.512], [4.256, 5.166, 9.658], [3.86, 3.095, 8.144], [1.38, 1.75, 6.716], [6.755, 5.609, 5.263], [2.484, 3.274, 12.252], [4.919, 7.586, 9.432], [10.026, 8.776, 5.27], [5.055, 3.831, 6.004], [6.203, 3.938, 12.379], [8.812, 1.137, 9.8], [8.08, 2.36, 7.711], [5.506, 6.152, 10.004], [9.699, 5.788, 11.469], [9.561, 7.258, 11.988], [10.437, 7.407, 7.468], [7.936, 1.829, 12.124], [5.292, 5.45, 5.937], [2.692, 6.386, 6.288], [2.616, 0.82, 9.403], [8.342, 5.941, 8.897], [5.924, 6.346, 11.552], [9.583, 5.559, 9.832], [0.071, 2.704, 6.629], [8.96, 0.892, 5.652], [1.919, 4.069, 9.733], [0.555, 9.513, 11.048], [0.579, 5.008, 11.872], [3.768, 6.439, 14.339], [9.948, 10.167, 6.12], [8.339, 5.241, 7.456], [8.464, 3.611, 5.438], [7.502, 1.568, 8.974], [4.742, 6.504, 15.699], [1.232, 8.828, 12.313], [5.174, 1.751, 12.249], [4.161, 2.634, 6.622], [5.199, 0.071, 7.771], [8.218, 5.172, 5.837], [0.951, 0.298, 6.118], [2.693, 2.35, 5.95], [10.4, 7.28, 5.838], [2.547, 5.174, 7.381], [3.906, 0.121, 8.749], [10.328, 8.68, 9.858], [8.208, 7.57, 8.737], [5.4, 6.366, 7.304], [3.919, 6.022, 5.254], [6.625, 0.3, 8.478], [1.715, 1.569, 8.279], [3.272, 1.714, 10.56], [4.995, 1.237, 6.645], [9.597, 8.398, 8.468], [3.162, 4.442, 8.709], [3.12, 7.67, 7.182], [1.366, 6.71, 5.436], [6.894, 5.429, 12.482], [5.412, 2.908, 19.531], [1.396, 9.731, 23.198], [1.397, 6.233, 23.202], [5.156, 4.428, 17.388], [3.75, 2.882, 18.046], [1.394, 2.73, 23.198], [9.178, 6.097, 16.661], [5.458, 6.239, 19.416], [6.536, 1.236, 18.902], [7.746, 2.896, 18.521], [2.929, 8.074, 17.73], [-0.016, 4.628, 17.304], [0.223, 6.163, 19.617], [3.801, 4.483, 21.188], [5.717, 9.805, 19.446], [9.051, 4.489, 21.187], [2.547, 7.982, 22.774], [5.437, 9.717, 15.233], [0.262, 9.683, 19.574], [9.054, 7.981, 21.189], [3.666, 4.864, 14.108], [2.544, 0.981, 22.771], [6.322, 0.984, 21.385], [3.936, 6.327, 17.675], [-0.039, 9.731, 21.669], [5.212, 6.233, 21.673], [6.586, 7.973, 19.059], [9.878, 7.93, 19.255], [9.048, 0.988, 21.186], [1.076, 4.483, 21.384], [9.087, 9.735, 23.137], [9.085, 2.736, 23.138], [-0.192, 6.344, 15.068], [9.089, 6.233, 23.144], [8.054, 6.374, 18.668], [2.324, 5.993, 16.465], [6.286, 7.925, 14.965], [1.015, 4.377, 19.069], [6.326, 4.484, 21.382], [2.271, 2.638, 19.317], [-0.085, 2.715, 19.542], [7.645, 4.766, 16.627], [3.797, 0.982, 21.188], [6.648, 6.232, 23.201], [3.838, 9.734, 23.146], [8.29, 8.937, 18.572], [9.077, 9.766, 16.751], [7.793, 0.983, 22.77], [7.307, 8.832, 13.532], [3.838, 6.23, 23.142], [7.797, 7.982, 22.772], [1.081, 7.982, 21.382], [2.544, 4.48, 22.772], [6.645, 2.735, 23.199], [6.328, 7.981, 21.384], [5.208, 2.734, 21.672], [6.647, 9.732, 23.199], [0.997, 1.038, 19.055], [2.462, 0.619, 17.763], [5.209, 9.732, 21.673], [10.346, 0.856, 17.345], [7.67, 0.604, 17.38], [-0.042, 2.733, 21.669], [2.333, 7.235, 14.304], [7.795, 4.483, 22.772], [1.072, 0.982, 21.382], [1.608, 7.894, 16.157], [-0.04, 6.234, 21.672], [8.17, 7.906, 15.885], [6.789, 4.596, 18.644], [3.803, 7.988, 21.191], [3.835, 2.732, 23.141], [2.773, 2.927, 16.261], [0.265, 9.342, 15.459], [6.828, 5.92, 14.013], [0.071, 2.569, 11.18], [5.067, 1.352, 17.578], [5.653, 7.975, 17.369], [0.144, 2.68, 15.22], [1.423, 4.429, 15.245], [-0.109, 7.747, 17.371], [2.764, 9.564, 15.527], [8.697, 0.211, 15.051], [1.478, 1.019, 15.771], [2.911, 4.868, 18.607], [4.258, 9.818, 17.187], [6.985, 2.496, 15.081], [3.128, 9.192, 13.409], [5.776, 4.247, 15.224], [6.826, 0.53, 14.131], [8.748, 2.462, 16.442], [9.494, 8.375, 13.829]]}, "notes_on_the_results": {"known_limit": "Where our DFT code holds a lanthanide's 4f shell in the core, it uses pslibrary's PAW files with an added f projector. That projector was set by agreement with VASP, so a repeat in VASP isn't wholly independent. "}, "run_times": ["melt and quench of 2 cells with the learned potential PET-MAD, 64 runs (164 atoms): 2,110 to 5,670 s each on 4 vCPUs (AMD EPYC, Intel Xeon).", "r²SCAN relaxation in VASP, 128 runs (164 atoms): 1,532 to 10,243 s each on 16 vCPUs (AMD EPYC, Intel Xeon).", "HSE06 single point in VASP, 4 runs (164 atoms): 1,679 to 2,540 s each on 16 vCPUs (AMD EPYC, Intel Xeon)."]}